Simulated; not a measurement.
{"formula": "Ti2NbC2", "space_group": "C2/c", "property": "Bader charges", "method": {"name": "r²SCAN, with Bader's analysis of the density", "program": "our DFT code", "known_error": "In our tests on over 100 crystals, our DFT code's and VASP's mean charges of an element differed by 0.01 e in the median, and by about 0.3 e at most, in perchlorates, where our DFT code's match a calculation with all the electrons."}, "notes": ["A Bader charge is not an oxidation state: in a salt it's usually smaller, and in an alloy it also counts how the atoms share the space.", "Our own script averages the atoms' charges, and gives any maximum of the density on a bond between two like atoms of a non-metal or metalloid to those atoms.", "Electrons between the atoms, as in an electride, count as an atom's unless the density has a maximum there."], "structure": {"cell": {"a": 5.342, "b": 9.266, "c": 5.353, "beta": 108.85}, "sites": [["Ti", "4e", 0, 0.0681, 0.25], ["Ti", "4e", 0, 0.7514, 0.25], ["Nb", "4e", 0, 0.4311, 0.25], ["C", "8f", 0.2462, 0.0863, 0.0016]], "relaxed_in": "r²SCAN", "starting_structure": "a calculated one from the Alexandria database"}, "values": {"mean_charges_e": {"Ti": 1.46, "Nb": 1.15, "C": -2.03}, "mean_basin_volumes_Å3": {"Ti": 10.5, "Nb": 15.7, "C": 13.0}}, "ground_state": {"method": "r²SCAN", "program": "our DFT code", "energy_above_hull_meV_per_atom": 62, "magnetic_order": "none"}, "run_times": {"this_property": ["Our DFT code, r²SCAN single point with Bader charges (10 atoms, 9×9×9 k-mesh): 13 s on 16 vCPUs (AMD EPYC)."]}}